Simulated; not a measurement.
{"material": "amorphous GaYO₃ on 4H-SiC", "family": "amorphous insulators on GaN and silicon carbide", "design": {"channel": "4H-SiC", "host": "Y", "guest": "Ga", "share": 0.5, "nitrogen": 0}, "what": "one periodic stack of amorphous GaYO₃ and 4H-SiC(0001), with two interfaces", "formula": "Ga20Y20C120H24O72Si120", "method": "Quenched from the melt with the learned potential PET-MAD, and partly relaxed in r²SCAN with the channel's inner planes held. The barriers use this stack's line-up, HSE06 edges for the channel, and dielectric-dependent PBE0 edges for the vibrating glass. The channel is two mirrored halves, whose backs are capped with hydrogen and face each other across a gap.", "check_against_measurements": {"summary": "Barriers for holes were compared with 18 photoemission values from three groups, mostly of simple oxides on GaN. A change of insulator within one group's values was 0.63 eV off, against 1.03 eV for predicting no change, but among the metal oxides alone it was hardly better than predicting no change. Barriers for electrons failed the same check (1.6 eV off, no better than no change), and oxynitrides, the interface's own dipole and the other properties are unchecked.", "properties": {"barrier for holes": {"bar": "missed, with an error in a change of 0.63 eV, where 0.5 was allowed and predicting no change gives 1.03", "least_change_taken_as_resolved": "0.65 eV"}}, "failed": {"barrier for electrons": "an error in a change of 1.63 eV, against a bar of 0.50 and 1.60 for predicting no change"}}, "known_limit": "Against 12 measured cases on GaN and SiC, ten of this method's conduction edges were within about 0.8 eV, as often high as low. MgO's was about 3 eV too low, and that of an oxide of Al and Ti 1.5 eV too high. So a change in the barrier for electrons between insulators was no better than predicting none.", "caveats": ["By our own rule, a cell is partly crystallised if its cations' strongest Bragg peak is over half a perfect crystal's. Glassy ones have 0.15 to 0.4 of it, and some lie between.", "The hybrid's gaps of these glasses can miss those of real films by about 2 eV either way. Silica's is 9.9 eV against a measured 8.9 (Afanas'ev and Stesmans, 2000), and MgO's barriers on GaN are 2.3 eV for holes and 0.1 for electrons, against a measured 1.2 and 2.8 (Supardan and colleagues, 2019)."], "quench_ps": 13.8, "partly_crystallised": false, "strongest_bragg_peak_of_the_cations": 0.298, "barriers_ev": {"electrons": -0.556, "holes": 2.842}, "r2scan_gap_at_one_k_point_ev": 1.614, "largest_force_left_ev_angstrom": 0.055, "structure_from_learned_potential": {"lattice_angstrom": [[9.228, 5.328, 0.0], [-9.228, 5.328, 0.0], [0.0, 0.0, 45.63]], "sites_fractional": [["Si", 0.0003, 0.5067, 0.6013], ["Si", 0.1673, 0.8377, 0.6013], ["Si", 0.9973, 0.0056, 0.6011], ["Si", 0.1664, 0.3485, 0.5994], ["Si", 0.3364, 0.6731, 0.6027], ["Si", 0.3291, 0.1685, 0.5994], ["Si", 0.4975, 0.4977, 0.6026], ["Si", 0.6638, 0.8316, 0.6014], ["Si", 0.5017, 0.0084, 0.6024], ["Si", 0.6691, 0.3386, 0.6019], ["Si", 0.8362, 0.6725, 0.5999], ["Si", 0.8342, 0.1743, 0.6013], ["C", 0.1675, 0.6707, 0.5876], ["C", 0.3328, 0.0026, 0.5872], ["C", 0.164, 0.1738, 0.587], ["C", 0.338, 0.5078, 0.587], ["C", 0.5015, 0.84, 0.5879], ["C", 0.5, 0.3341, 0.5874], ["C", 0.6653, 0.6661, 0.5875], ["C", 0.8302, 0.003, 0.5877], ["C", 0.6675, 0.1721, 0.5875], ["C", 0.8336, 0.5042, 0.587], ["C", 0.0021, 0.8402, 0.5871], ["C", 0.9971, 0.3398, 0.5864], ["Si", 0.1669, 0.6671, 0.546], ["Si", 0.3333, 0.9999, 0.5457], ["Si", 0.1659, 0.1678, 0.5455], ["Si", 0.3348, 0.5019, 0.5458], ["Si", 0.5003, 0.8346, 0.5462], ["Si", 0.5003, 0.3337, 0.5458], ["Si", 0.6658, 0.6661, 0.5459], ["Si", 0.8324, 0.0004, 0.5459], ["Si", 0.6666, 0.1674, 0.5459], ["Si", 0.8332, 0.5003, 0.5456], ["Si", 0.0006, 0.8347, 0.5456], ["Si", 0.9991, 0.3346, 0.5453], ["C", 0.1667, 0.5, 0.5317], ["C", 0.3333, 0.8333, 0.5317], ["C", 0.1667, 1.0, 0.5317], ["C", 0.3333, 0.3333, 0.5317], ["C", 0.5, 0.6667, 0.5317], ["C", 0.5, 0.1667, 0.5317], ["C", 0.6667, 0.5, 0.5317], ["C", 0.8333, 0.8333, 0.5317], ["C", 0.6667, 1.0, 0.5317], ["C", 0.8333, 0.3333, 0.5317], ["C", 0.0, 0.6667, 0.5317], ["C", 0.0, 0.1667, 0.5317], ["Si", 0.1667, 0.5, 0.4902], ["Si", 0.3333, 0.8333, 0.4902], ["Si", 0.1667, 1.0, 0.4902], ["Si", 0.3333, 0.3333, 0.4902], ["Si", 0.5, 0.6667, 0.4902], ["Si", 0.5, 0.1667, 0.4902], ["Si", 0.6667, 0.5, 0.4902], ["Si", 0.8333, 0.8333, 0.4902], ["Si", 0.6667, 1.0, 0.4902], ["Si", 0.8333, 0.3333, 0.4902], ["Si", 0.0, 0.6667, 0.4902], ["Si", 0.0, 0.1667, 0.4902], ["C", 0.1667, 0.6667, 0.4764], ["C", 0.3333, 0.0, 0.4764], ["C", 0.1667, 0.1667, 0.4764], ["C", 0.3333, 0.5, 0.4764], ["C", 0.5, 0.8333, 0.4764], ["C", 0.5, 0.3333, 0.4764], ["C", 0.6667, 0.6667, 0.4764], ["C", 0.8333, 0.0, 0.4764], ["C", 0.6667, 0.1667, 0.4764], ["C", 0.8333, 0.5, 0.4764], ["C", 0.0, 0.8333, 0.4764], ["C", 0.0, 0.3333, 0.4764], ["Si", 0.1667, 0.6667, 0.435], ["Si", 0.3333, 0.0, 0.435], ["Si", 0.1667, 0.1667, 0.435], ["Si", 0.3333, 0.5, 0.435], ["Si", 0.5, 0.8333, 0.435], ["Si", 0.5, 0.3333, 0.435], ["Si", 0.6667, 0.6667, 0.435], ["Si", 0.8333, 0.0, 0.435], ["Si", 0.6667, 0.1667, 0.435], ["Si", 0.8333, 0.5, 0.435], ["Si", 0.0, 0.8333, 0.435], ["Si", 0.0, 0.3333, 0.435], ["C", 1.0, 0.5, 0.4214], ["C", 0.1667, 0.8333, 0.4214], ["C", 0.0, 0.0, 0.4214], ["C", 0.1667, 0.3333, 0.4214], ["C", 0.3333, 0.6667, 0.4214], ["C", 0.3333, 0.1667, 0.4214], ["C", 0.5, 0.5, 0.4214], ["C", 0.6667, 0.8333, 0.4214], ["C", 0.5, 1.0, 0.4214], ["C", 0.6667, 0.3333, 0.4214], ["C", 0.8333, 0.6667, 0.4214], ["C", 0.8333, 0.1667, 0.4214], ["Si", 1.0, 0.5, 0.3799], ["Si", 0.1667, 0.8333, 0.3799], ["Si", 0.0, 0.0, 0.3799], ["Si", 0.1667, 0.3333, 0.3799], ["Si", 0.3333, 0.6667, 0.3799], ["Si", 0.3333, 0.1667, 0.3799], ["Si", 0.5, 0.5, 0.3799], ["Si", 0.6667, 0.8333, 0.3799], ["Si", 0.5, 1.0, 0.3799], ["Si", 0.6667, 0.3333, 0.3799], ["Si", 0.8333, 0.6667, 0.3799], ["Si", 0.8333, 0.1667, 0.3799], ["C", 0.1667, 0.6667, 0.366], ["C", 0.3333, 0.0, 0.366], ["C", 0.1667, 0.1667, 0.366], ["C", 0.3333, 0.5, 0.366], ["C", 0.5, 0.8333, 0.366], ["C", 0.5, 0.3333, 0.366], ["C", 0.6667, 0.6667, 0.366], ["C", 0.8333, 0.0, 0.366], ["C", 0.6667, 0.1667, 0.366], ["C", 0.8333, 0.5, 0.366], ["C", 0.0, 0.8333, 0.366], ["C", 0.0, 0.3333, 0.366], ["H", 0.1667, 0.6667, 0.3426], ["H", 0.3333, 0.0, 0.3426], ["H", 0.1667, 0.1667, 0.3426], ["H", 0.3333, 0.5, 0.3426], ["H", 0.5, 0.8333, 0.3426], ["H", 0.5, 0.3333, 0.3426], ["H", 0.6667, 0.6667, 0.3426], ["H", 0.8333, 0.0, 0.3426], ["H", 0.6667, 0.1667, 0.3426], ["H", 0.8333, 0.5, 0.3426], ["H", 0.0, 0.8333, 0.3426], ["H", 0.0, 0.3333, 0.3426], ["Si", 0.9955, 0.4998, 0.0007], ["Si", 0.1627, 0.8288, 0.9996], ["Si", 0.9978, 0.9985, 0.9992], ["Si", 0.1617, 0.3315, 0.0007], ["Si", 0.3301, 0.6644, 0.9993], ["Si", 0.3359, 0.1689, 0.9992], ["Si", 0.5006, 0.4996, 0.0004], ["Si", 0.6659, 0.8313, 0.9996], ["Si", 0.4981, 0.9987, 0.0003], ["Si", 0.6675, 0.3312, 0.0005], ["Si", 0.8265, 0.6616, 0.0001], ["Si", 0.8288, 0.1625, 0.0013], ["C", 0.1644, 0.6642, 0.0141], ["C", 0.3307, 0.9994, 0.0132], ["C", 0.1667, 0.1663, 0.0128], ["C", 0.3311, 0.4974, 0.0132], ["C", 0.4977, 0.8312, 0.0129], ["C", 0.5005, 0.3329, 0.0136], ["C", 0.6637, 0.6654, 0.0144], ["C", 0.8321, 0.9982, 0.014], ["C", 0.6645, 0.1641, 0.0144], ["C", 0.8309, 0.4986, 0.0143], ["C", 0.9959, 0.8307, 0.0128], ["C", 0.996, 0.3317, 0.0141], ["Si", 0.1664, 0.6664, 0.0552], ["Si", 0.3328, 0.0, 0.0548], ["Si", 0.1669, 0.1666, 0.0549], ["Si", 0.333, 0.4996, 0.055], ["Si", 0.4995, 0.8328, 0.0547], ["Si", 0.5, 0.3332, 0.0551], ["Si", 0.6662, 0.6666, 0.0553], ["Si", 0.8331, 0.9994, 0.0552], ["Si", 0.6663, 0.1662, 0.0555], ["Si", 0.833, 0.4999, 0.0554], ["Si", 0.9991, 0.8329, 0.0546], ["Si", 0.9993, 0.3332, 0.0555], ["C", 0.1667, 0.5, 0.0689], ["C", 0.3333, 0.8333, 0.0689], ["C", 0.1667, 1.0, 0.0689], ["C", 0.3333, 0.3333, 0.0689], ["C", 0.5, 0.6667, 0.0689], ["C", 0.5, 0.1667, 0.0689], ["C", 0.6667, 0.5, 0.0689], ["C", 0.8333, 0.8333, 0.0689], ["C", 0.6667, 1.0, 0.0689], ["C", 0.8333, 0.3333, 0.0689], ["C", 0.0, 0.6667, 0.0689], ["C", 0.0, 0.1667, 0.0689], ["Si", 0.1667, 0.5, 0.1104], ["Si", 0.3333, 0.8333, 0.1104], ["Si", 0.1667, 1.0, 0.1104], ["Si", 0.3333, 0.3333, 0.1104], ["Si", 0.5, 0.6667, 0.1104], ["Si", 0.5, 0.1667, 0.1104], ["Si", 0.6667, 0.5, 0.1104], ["Si", 0.8333, 0.8333, 0.1104], ["Si", 0.6667, 1.0, 0.1104], ["Si", 0.8333, 0.3333, 0.1104], ["Si", 0.0, 0.6667, 0.1104], ["Si", 0.0, 0.1667, 0.1104], ["C", 0.1667, 0.6667, 0.1242], ["C", 0.3333, 0.0, 0.1242], ["C", 0.1667, 0.1667, 0.1242], ["C", 0.3333, 0.5, 0.1242], ["C", 0.5, 0.8333, 0.1242], ["C", 0.5, 0.3333, 0.1242], ["C", 0.6667, 0.6667, 0.1242], ["C", 0.8333, 0.0, 0.1242], ["C", 0.6667, 0.1667, 0.1242], ["C", 0.8333, 0.5, 0.1242], ["C", 0.0, 0.8333, 0.1242], ["C", 0.0, 0.3333, 0.1242], ["Si", 0.1667, 0.6667, 0.1656], ["Si", 0.3333, 0.0, 0.1656], ["Si", 0.1667, 0.1667, 0.1656], ["Si", 0.3333, 0.5, 0.1656], ["Si", 0.5, 0.8333, 0.1656], ["Si", 0.5, 0.3333, 0.1656], ["Si", 0.6667, 0.6667, 0.1656], ["Si", 0.8333, 0.0, 0.1656], ["Si", 0.6667, 0.1667, 0.1656], ["Si", 0.8333, 0.5, 0.1656], ["Si", 0.0, 0.8333, 0.1656], ["Si", 0.0, 0.3333, 0.1656], ["C", 1.0, 0.5, 0.1792], ["C", 0.1667, 0.8333, 0.1792], ["C", 0.0, 0.0, 0.1792], ["C", 0.1667, 0.3333, 0.1792], ["C", 0.3333, 0.6667, 0.1792], ["C", 0.3333, 0.1667, 0.1792], ["C", 0.5, 0.5, 0.1792], ["C", 0.6667, 0.8333, 0.1792], ["C", 0.5, 1.0, 0.1792], ["C", 0.6667, 0.3333, 0.1792], ["C", 0.8333, 0.6667, 0.1792], ["C", 0.8333, 0.1667, 0.1792], ["Si", 1.0, 0.5, 0.2207], ["Si", 0.1667, 0.8333, 0.2207], ["Si", 0.0, 0.0, 0.2207], ["Si", 0.1667, 0.3333, 0.2207], ["Si", 0.3333, 0.6667, 0.2207], ["Si", 0.3333, 0.1667, 0.2207], ["Si", 0.5, 0.5, 0.2207], ["Si", 0.6667, 0.8333, 0.2207], ["Si", 0.5, 1.0, 0.2207], ["Si", 0.6667, 0.3333, 0.2207], ["Si", 0.8333, 0.6667, 0.2207], ["Si", 0.8333, 0.1667, 0.2207], ["C", 0.1667, 0.6667, 0.2345], ["C", 0.3333, 0.0, 0.2345], ["C", 0.1667, 0.1667, 0.2345], ["C", 0.3333, 0.5, 0.2345], ["C", 0.5, 0.8333, 0.2345], ["C", 0.5, 0.3333, 0.2345], ["C", 0.6667, 0.6667, 0.2345], ["C", 0.8333, 0.0, 0.2345], ["C", 0.6667, 0.1667, 0.2345], ["C", 0.8333, 0.5, 0.2345], ["C", 0.0, 0.8333, 0.2345], ["C", 0.0, 0.3333, 0.2345], ["H", 0.1667, 0.6667, 0.258], ["H", 0.3333, 0.0, 0.258], ["H", 0.1667, 0.1667, 0.258], ["H", 0.3333, 0.5, 0.258], ["H", 0.5, 0.8333, 0.258], ["H", 0.5, 0.3333, 0.258], ["H", 0.6667, 0.6667, 0.258], ["H", 0.8333, 0.0, 0.258], ["H", 0.6667, 0.1667, 0.258], ["H", 0.8333, 0.5, 0.258], ["H", 0.0, 0.8333, 0.258], ["H", 0.0, 0.3333, 0.258], ["O", 0.8361, 0.4686, 0.874], ["O", 0.1407, 0.4833, 0.8478], ["Ga", 0.6574, 0.1622, 0.9426], ["Y", 0.7193, 0.7067, 0.8016], ["Ga", 0.9707, 0.7073, 0.7235], ["O", 0.6564, 0.3217, 0.7044], ["O", 0.0216, 0.3977, 0.7055], ["Y", 0.3215, 0.5163, 0.8863], ["Y", 0.3457, 0.3796, 0.7402], ["O", 0.4661, 0.7209, 0.8632], ["O", 0.8511, 0.6797, 0.6359], ["O", 0.3518, 0.1813, 0.9625], ["Ga", 0.4565, 0.3528, 0.9373], ["Ga", 0.9835, 0.1585, 0.9459], ["O", 0.0053, 0.1047, 0.6944], ["Y", 0.905, 0.5181, 0.7812], ["O", 0.5399, 0.6281, 0.9112], ["Y", 0.303, 0.9854, 0.9348], ["O", 0.1195, 0.1646, 0.75], ["Ga", 0.1535, 0.5059, 0.947], ["O", 0.5116, 0.5033, 0.9641], ["O", 0.0053, 0.9702, 0.8583], ["O", 0.833, 0.7351, 0.9131], ["O", 0.8713, 0.6204, 0.6892], ["O", 0.0276, 0.6593, 0.8178], ["Y", 0.5985, 0.7699, 0.7301], ["O", 0.343, 0.6871, 0.6377], ["O", 0.4835, 0.8535, 0.7086], ["O", 0.0646, 0.6376, 0.7475], ["O", 0.1443, 0.7055, 0.6916], ["O", 0.7707, 0.9231, 0.8837], ["Ga", 0.1828, 0.1846, 0.8916], ["O", 0.5363, 0.6494, 0.774], ["O", 0.9925, 0.5007, 0.9644], ["O", 0.8395, 0.1863, 0.6374], ["O", 0.2376, 0.3012, 0.8587], ["Ga", 0.7096, 0.4841, 0.8491], ["O", 0.243, 0.0689, 0.7988], ["O", 0.7993, 0.6062, 0.7498], ["Ga", 0.6342, 0.7303, 0.8782], ["O", 0.5426, 0.5333, 0.7127], ["O", 0.7055, 0.9097, 0.821], ["O", 0.5094, 0.0935, 0.9114], ["O", 0.3142, 0.1638, 0.6354], ["O", 0.0756, 0.9065, 0.7346], ["O", 0.2922, 0.5633, 0.7412], ["Ga", 0.0104, 0.6805, 0.6576], ["O", 0.1611, 0.3718, 0.6343], ["Y", 0.3558, 0.8442, 0.6687], ["Y", 0.9275, 0.199, 0.731], ["O", 0.3948, 0.0412, 0.6954], ["O", 0.2687, 0.8434, 0.852], ["Y", 0.4817, 0.2203, 0.667], ["O", 0.5039, 0.0116, 0.9645], ["O", 0.823, 0.1558, 0.9645], ["O", 0.666, 0.8159, 0.6373], ["O", 0.3078, 0.3351, 0.9149], ["O", 0.5483, 0.0893, 0.8029], ["O", 0.4983, 0.4819, 0.6384], ["O", 0.1644, 0.8253, 0.9643], ["Ga", 0.1514, 0.3337, 0.8266], ["O", 0.1491, 0.0075, 0.9057], ["O", 0.7184, 0.0094, 0.7528], ["Y", 0.8036, 0.9975, 0.6658], ["O", 0.6766, 0.341, 0.6383], ["O", 0.6724, 0.8268, 0.9642], ["Y", 0.1124, 0.8913, 0.8298], ["Ga", 0.1494, 0.5783, 0.7194], ["Y", 0.166, 0.2149, 0.6578], ["Ga", 0.0939, 0.0039, 0.7716], ["Y", 0.566, 0.075, 0.7237], ["O", 0.6759, 0.3253, 0.9647], ["O", 0.2992, 0.2395, 0.6994], ["Ga", 0.6143, 0.2408, 0.8845], ["O", 0.7065, 0.479, 0.8076], ["O", 0.5067, 0.3265, 0.7578], ["Ga", 0.9426, 0.9172, 0.8986], ["O", 0.1247, 0.486, 0.9083], ["O", 0.7587, 0.1379, 0.6968], ["Y", 0.831, 0.5086, 0.9273], ["O", 0.7009, 0.6536, 0.8496], ["O", 0.5401, 0.3017, 0.8529], ["O", 0.0003, 0.0134, 0.9635], ["O", 0.9918, 0.5149, 0.6379], ["Y", 0.5014, 0.9209, 0.8422], ["O", 0.2651, 0.4051, 0.7941], ["O", 0.8035, 0.6397, 0.9647], ["Y", 0.4812, 0.2464, 0.8043], ["Ga", 0.3465, 0.5995, 0.7817], ["Y", 0.9218, 0.315, 0.8761], ["Ga", 0.6467, 0.4524, 0.7295], ["Y", 0.8444, 0.3471, 0.6711], ["O", 0.9921, 0.0168, 0.6371], ["Ga", 0.1385, 0.0746, 0.7138], ["O", 0.3165, 0.6497, 0.9637], ["O", 0.6924, 0.144, 0.8603], ["O", 0.7969, 0.283, 0.9158], ["Y", 0.7571, 0.1154, 0.7957], ["O", 0.6059, 0.3868, 0.9128], ["O", 0.8899, 0.3117, 0.7711], ["Ga", 0.1896, 0.6624, 0.8328], ["O", 0.4985, 0.0259, 0.6383], ["O", 0.1386, 0.3306, 0.9639], ["O", 0.3385, 0.7276, 0.8059], ["O", 0.9977, 0.1496, 0.906], ["Ga", 0.8566, 0.0023, 0.8472], ["O", 0.9523, 0.1937, 0.8318], ["O", 0.9456, 0.8757, 0.7947], ["Ga", 0.6769, 0.6888, 0.9415], ["O", 0.1641, 0.8343, 0.638], ["O", 0.7497, 0.8209, 0.6962], ["Y", 0.6736, 0.6379, 0.6666]]}, "structure_after_r2scan": {"lattice_angstrom": [[9.228, 5.328, 0.0], [-9.228, 5.328, 0.0], [0.0, 0.0, 45.63]], "sites_fractional": [["Si", 0.0009, 0.5033, 0.6003], ["Si", 0.1682, 0.8352, 0.601], ["Si", 0.0001, 0.0045, 0.6006], ["Si", 0.1664, 0.3448, 0.5991], ["Si", 0.3363, 0.6697, 0.6021], ["Si", 0.3312, 0.1673, 0.5992], ["Si", 0.4978, 0.496, 0.602], ["Si", 0.6648, 0.8292, 0.6012], ["Si", 0.5018, 0.0054, 0.602], ["Si", 0.6708, 0.3367, 0.6016], ["Si", 0.8368, 0.6704, 0.5992], ["Si", 0.8343, 0.1702, 0.6009], ["C", 0.1681, 0.6687, 0.5873], ["C", 0.3333, 0.0008, 0.5872], ["C", 0.1662, 0.1722, 0.5868], ["C", 0.3374, 0.5049, 0.5867], ["C", 0.5021, 0.8376, 0.5879], ["C", 0.5015, 0.3327, 0.5873], ["C", 0.6659, 0.6643, 0.5872], ["C", 0.8315, 0.0004, 0.5876], ["C", 0.668, 0.1695, 0.5875], ["C", 0.8344, 0.5024, 0.5867], ["C", 0.0033, 0.8384, 0.587], ["C", 0.9972, 0.3364, 0.5861], ["Si", 0.167, 0.6669, 0.5458], ["Si", 0.3333, 0.9995, 0.5456], ["Si", 0.1664, 0.1677, 0.5454], ["Si", 0.3347, 0.5013, 0.5456], ["Si", 0.5005, 0.8343, 0.5462], ["Si", 0.5006, 0.3334, 0.5457], ["Si", 0.6659, 0.6657, 0.5457], ["Si", 0.8325, 0.9999, 0.5458], ["Si", 0.6667, 0.1669, 0.5459], ["Si", 0.8331, 0.4998, 0.5454], ["Si", 0.0009, 0.8344, 0.5455], ["Si", 0.999, 0.3339, 0.5452], ["C", 0.1667, 0.5, 0.5317], ["C", 0.3333, 0.8333, 0.5317], ["C", 0.1667, 1.0, 0.5317], ["C", 0.3333, 0.3333, 0.5317], ["C", 0.5, 0.6667, 0.5317], ["C", 0.5, 0.1667, 0.5317], ["C", 0.6667, 0.5, 0.5317], ["C", 0.8333, 0.8333, 0.5317], ["C", 0.6667, 1.0, 0.5317], ["C", 0.8333, 0.3333, 0.5317], ["C", 0.0, 0.6667, 0.5317], ["C", 0.0, 0.1667, 0.5317], ["Si", 0.1667, 0.5, 0.4902], ["Si", 0.3333, 0.8333, 0.4902], ["Si", 0.1667, 1.0, 0.4902], ["Si", 0.3333, 0.3333, 0.4902], ["Si", 0.5, 0.6667, 0.4902], ["Si", 0.5, 0.1667, 0.4902], ["Si", 0.6667, 0.5, 0.4902], ["Si", 0.8333, 0.8333, 0.4902], ["Si", 0.6667, 1.0, 0.4902], ["Si", 0.8333, 0.3333, 0.4902], ["Si", 0.0, 0.6667, 0.4902], ["Si", 0.0, 0.1667, 0.4902], ["C", 0.1667, 0.6667, 0.4764], ["C", 0.3333, 0.0, 0.4764], ["C", 0.1667, 0.1667, 0.4764], ["C", 0.3333, 0.5, 0.4764], ["C", 0.5, 0.8333, 0.4764], ["C", 0.5, 0.3333, 0.4764], ["C", 0.6667, 0.6667, 0.4764], ["C", 0.8333, 0.0, 0.4764], ["C", 0.6667, 0.1667, 0.4764], ["C", 0.8333, 0.5, 0.4764], ["C", 0.0, 0.8333, 0.4764], ["C", 0.0, 0.3333, 0.4764], ["Si", 0.1667, 0.6667, 0.435], ["Si", 0.3333, 0.0, 0.435], ["Si", 0.1667, 0.1667, 0.435], ["Si", 0.3333, 0.5, 0.435], ["Si", 0.5, 0.8333, 0.435], ["Si", 0.5, 0.3333, 0.435], ["Si", 0.6667, 0.6667, 0.435], ["Si", 0.8333, 0.0, 0.435], ["Si", 0.6667, 0.1667, 0.435], ["Si", 0.8333, 0.5, 0.435], ["Si", 0.0, 0.8333, 0.435], ["Si", 0.0, 0.3333, 0.435], ["C", 1.0, 0.5, 0.4214], ["C", 0.1667, 0.8333, 0.4214], ["C", 0.0, 0.0, 0.4214], ["C", 0.1667, 0.3333, 0.4214], ["C", 0.3333, 0.6667, 0.4214], ["C", 0.3333, 0.1667, 0.4214], ["C", 0.5, 0.5, 0.4214], ["C", 0.6667, 0.8333, 0.4214], ["C", 0.5, 1.0, 0.4214], ["C", 0.6667, 0.3333, 0.4214], ["C", 0.8333, 0.6667, 0.4214], ["C", 0.8333, 0.1667, 0.4214], ["Si", 1.0, 0.5, 0.3799], ["Si", 0.1667, 0.8333, 0.3799], ["Si", 0.0, 0.0, 0.3799], ["Si", 0.1667, 0.3333, 0.3799], ["Si", 0.3333, 0.6667, 0.3799], ["Si", 0.3333, 0.1667, 0.3799], ["Si", 0.5, 0.5, 0.3799], ["Si", 0.6667, 0.8333, 0.3799], ["Si", 0.5, 1.0, 0.3799], ["Si", 0.6667, 0.3333, 0.3799], ["Si", 0.8333, 0.6667, 0.3799], ["Si", 0.8333, 0.1667, 0.3799], ["C", 0.1667, 0.6667, 0.366], ["C", 0.3333, 0.0, 0.366], ["C", 0.1667, 0.1667, 0.366], ["C", 0.3333, 0.5, 0.366], ["C", 0.5, 0.8333, 0.366], ["C", 0.5, 0.3333, 0.366], ["C", 0.6667, 0.6667, 0.366], ["C", 0.8333, 0.0, 0.366], ["C", 0.6667, 0.1667, 0.366], ["C", 0.8333, 0.5, 0.366], ["C", 0.0, 0.8333, 0.366], ["C", 0.0, 0.3333, 0.366], ["H", 0.1667, 0.6667, 0.3426], ["H", 0.3333, 0.0, 0.3426], ["H", 0.1667, 0.1667, 0.3426], ["H", 0.3333, 0.5, 0.3426], ["H", 0.5, 0.8333, 0.3426], ["H", 0.5, 0.3333, 0.3426], ["H", 0.6667, 0.6667, 0.3426], ["H", 0.8333, 0.0, 0.3426], ["H", 0.6667, 0.1667, 0.3426], ["H", 0.8333, 0.5, 0.3426], ["H", 0.0, 0.8333, 0.3426], ["H", 0.0, 0.3333, 0.3426], ["Si", 0.997, 0.4985, 0.0004], ["Si", 0.1635, 0.8276, 0.9992], ["Si", 0.9985, 0.9977, 0.9988], ["Si", 0.1628, 0.3304, 0.0006], ["Si", 0.3317, 0.6638, 0.9992], ["Si", 0.3366, 0.1669, 0.9992], ["Si", 0.5015, 0.4979, 0.0004], ["Si", 0.6673, 0.8302, 0.9992], ["Si", 0.4992, 0.9971, 0.0004], ["Si", 0.6681, 0.3295, 0.0002], ["Si", 0.8284, 0.6606, 0.0], ["Si", 0.8301, 0.1614, 0.0012], ["C", 0.1654, 0.6634, 0.0138], ["C", 0.3314, 0.9978, 0.0131], ["C", 0.1675, 0.1651, 0.0126], ["C", 0.3323, 0.4966, 0.013], ["C", 0.4992, 0.8301, 0.0128], ["C", 0.5014, 0.3314, 0.0135], ["C", 0.665, 0.6643, 0.0142], ["C", 0.833, 0.9972, 0.0138], ["C", 0.6656, 0.1632, 0.0143], ["C", 0.832, 0.4972, 0.014], ["C", 0.9971, 0.8302, 0.0125], ["C", 0.997, 0.3307, 0.0139], ["Si", 0.1665, 0.6662, 0.055], ["Si", 0.3328, 0.9996, 0.0548], ["Si", 0.167, 0.1663, 0.0547], ["Si", 0.3331, 0.4994, 0.0549], ["Si", 0.4997, 0.8325, 0.0547], ["Si", 0.5002, 0.3329, 0.0551], ["Si", 0.6664, 0.6665, 0.0552], ["Si", 0.8332, 0.9991, 0.0551], ["Si", 0.6665, 0.166, 0.0554], ["Si", 0.8332, 0.4996, 0.0553], ["Si", 0.9992, 0.8328, 0.0545], ["Si", 0.9993, 0.333, 0.0553], ["C", 0.1667, 0.5, 0.0689], ["C", 0.3333, 0.8333, 0.0689], ["C", 0.1667, 1.0, 0.0689], ["C", 0.3333, 0.3333, 0.0689], ["C", 0.5, 0.6667, 0.0689], ["C", 0.5, 0.1667, 0.0689], ["C", 0.6667, 0.5, 0.0689], ["C", 0.8333, 0.8333, 0.0689], ["C", 0.6667, 1.0, 0.0689], ["C", 0.8333, 0.3333, 0.0689], ["C", 0.0, 0.6667, 0.0689], ["C", 0.0, 0.1667, 0.0689], ["Si", 0.1667, 0.5, 0.1104], ["Si", 0.3333, 0.8333, 0.1104], ["Si", 0.1667, 1.0, 0.1104], ["Si", 0.3333, 0.3333, 0.1104], ["Si", 0.5, 0.6667, 0.1104], ["Si", 0.5, 0.1667, 0.1104], ["Si", 0.6667, 0.5, 0.1104], ["Si", 0.8333, 0.8333, 0.1104], ["Si", 0.6667, 1.0, 0.1104], ["Si", 0.8333, 0.3333, 0.1104], ["Si", 0.0, 0.6667, 0.1104], ["Si", 0.0, 0.1667, 0.1104], ["C", 0.1667, 0.6667, 0.1242], ["C", 0.3333, 0.0, 0.1242], ["C", 0.1667, 0.1667, 0.1242], ["C", 0.3333, 0.5, 0.1242], ["C", 0.5, 0.8333, 0.1242], ["C", 0.5, 0.3333, 0.1242], ["C", 0.6667, 0.6667, 0.1242], ["C", 0.8333, 0.0, 0.1242], ["C", 0.6667, 0.1667, 0.1242], ["C", 0.8333, 0.5, 0.1242], ["C", 0.0, 0.8333, 0.1242], ["C", 0.0, 0.3333, 0.1242], ["Si", 0.1667, 0.6667, 0.1656], ["Si", 0.3333, 0.0, 0.1656], ["Si", 0.1667, 0.1667, 0.1656], ["Si", 0.3333, 0.5, 0.1656], ["Si", 0.5, 0.8333, 0.1656], ["Si", 0.5, 0.3333, 0.1656], ["Si", 0.6667, 0.6667, 0.1656], ["Si", 0.8333, 0.0, 0.1656], ["Si", 0.6667, 0.1667, 0.1656], ["Si", 0.8333, 0.5, 0.1656], ["Si", 0.0, 0.8333, 0.1656], ["Si", 0.0, 0.3333, 0.1656], ["C", 1.0, 0.5, 0.1792], ["C", 0.1667, 0.8333, 0.1792], ["C", 0.0, 0.0, 0.1792], ["C", 0.1667, 0.3333, 0.1792], ["C", 0.3333, 0.6667, 0.1792], ["C", 0.3333, 0.1667, 0.1792], ["C", 0.5, 0.5, 0.1792], ["C", 0.6667, 0.8333, 0.1792], ["C", 0.5, 1.0, 0.1792], ["C", 0.6667, 0.3333, 0.1792], ["C", 0.8333, 0.6667, 0.1792], ["C", 0.8333, 0.1667, 0.1792], ["Si", 1.0, 0.5, 0.2207], ["Si", 0.1667, 0.8333, 0.2207], ["Si", 0.0, 0.0, 0.2207], ["Si", 0.1667, 0.3333, 0.2207], ["Si", 0.3333, 0.6667, 0.2207], ["Si", 0.3333, 0.1667, 0.2207], ["Si", 0.5, 0.5, 0.2207], ["Si", 0.6667, 0.8333, 0.2207], ["Si", 0.5, 1.0, 0.2207], ["Si", 0.6667, 0.3333, 0.2207], ["Si", 0.8333, 0.6667, 0.2207], ["Si", 0.8333, 0.1667, 0.2207], ["C", 0.1667, 0.6667, 0.2345], ["C", 0.3333, 0.0, 0.2345], ["C", 0.1667, 0.1667, 0.2345], ["C", 0.3333, 0.5, 0.2345], ["C", 0.5, 0.8333, 0.2345], ["C", 0.5, 0.3333, 0.2345], ["C", 0.6667, 0.6667, 0.2345], ["C", 0.8333, 0.0, 0.2345], ["C", 0.6667, 0.1667, 0.2345], ["C", 0.8333, 0.5, 0.2345], ["C", 0.0, 0.8333, 0.2345], ["C", 0.0, 0.3333, 0.2345], ["H", 0.1667, 0.6667, 0.258], ["H", 0.3333, 0.0, 0.258], ["H", 0.1667, 0.1667, 0.258], ["H", 0.3333, 0.5, 0.258], ["H", 0.5, 0.8333, 0.258], ["H", 0.5, 0.3333, 0.258], ["H", 0.6667, 0.6667, 0.258], ["H", 0.8333, 0.0, 0.258], ["H", 0.6667, 0.1667, 0.258], ["H", 0.8333, 0.5, 0.258], ["H", 0.0, 0.8333, 0.258], ["H", 0.0, 0.3333, 0.258], ["O", 0.85, 0.4626, 0.8738], ["O", 0.1605, 0.4774, 0.8477], ["Ga", 0.661, 0.1558, 0.943], ["Y", 0.7381, 0.6995, 0.8026], ["Ga", 0.9988, 0.6916, 0.7217], ["O", 0.6694, 0.3088, 0.7028], ["O", 0.0474, 0.3839, 0.704], ["Y", 0.3349, 0.5146, 0.8874], ["Y", 0.365, 0.3655, 0.74], ["O", 0.485, 0.7169, 0.8636], ["O", 0.8526, 0.6765, 0.6353], ["O", 0.3548, 0.1763, 0.9624], ["Ga", 0.4678, 0.3477, 0.9382], ["Ga", 0.9853, 0.1573, 0.9456], ["O", 0.0176, 0.0862, 0.6942], ["Y", 0.9231, 0.5059, 0.7808], ["O", 0.5522, 0.6258, 0.9118], ["Y", 0.3106, 0.9816, 0.9353], ["O", 0.1384, 0.1505, 0.749], ["Ga", 0.1583, 0.5052, 0.9472], ["O", 0.5158, 0.5001, 0.9641], ["O", 0.0104, 0.9414, 0.8561], ["O", 0.8386, 0.7124, 0.9113], ["O", 0.8837, 0.6089, 0.6881], ["O", 0.0538, 0.6525, 0.8161], ["Y", 0.6087, 0.7575, 0.7298], ["O", 0.3419, 0.6799, 0.6371], ["O", 0.4969, 0.8441, 0.7074], ["O", 0.0861, 0.6198, 0.7477], ["O", 0.1536, 0.6914, 0.6929], ["O", 0.7948, 0.9149, 0.885], ["Ga", 0.1883, 0.1853, 0.8941], ["O", 0.5576, 0.635, 0.774], ["O", 0.9949, 0.4979, 0.9638], ["O", 0.8383, 0.1767, 0.6372], ["O", 0.2523, 0.2927, 0.8601], ["Ga", 0.7209, 0.472, 0.8491], ["O", 0.2653, 0.0561, 0.7965], ["O", 0.8237, 0.5885, 0.7477], ["Ga", 0.6509, 0.7227, 0.8789], ["O", 0.5583, 0.5187, 0.7122], ["O", 0.7269, 0.9019, 0.8218], ["O", 0.5157, 0.0822, 0.9108], ["O", 0.3201, 0.1637, 0.6353], ["O", 0.0964, 0.8925, 0.7328], ["O", 0.3197, 0.5552, 0.7406], ["Ga", 0.0105, 0.6731, 0.6557], ["O", 0.1587, 0.3642, 0.634], ["Y", 0.3609, 0.834, 0.6686], ["Y", 0.9436, 0.1852, 0.7301], ["O", 0.4033, 0.0308, 0.6963], ["O", 0.2906, 0.8382, 0.8508], ["Y", 0.4883, 0.2058, 0.666], ["O", 0.5053, 0.008, 0.9645], ["O", 0.8245, 0.1539, 0.9641], ["O", 0.6679, 0.8121, 0.6371], ["O", 0.3202, 0.3358, 0.916], ["O", 0.5703, 0.0779, 0.8022], ["O", 0.4983, 0.4811, 0.6378], ["O", 0.1652, 0.824, 0.9639], ["Ga", 0.1712, 0.3258, 0.8276], ["O", 0.1526, 0.0045, 0.906], ["O", 0.7339, 0.9946, 0.7519], ["Y", 0.8141, 0.9884, 0.6652], ["O", 0.682, 0.3393, 0.6381], ["O", 0.6758, 0.8254, 0.9637], ["Y", 0.1338, 0.8819, 0.828], ["Ga", 0.1709, 0.5632, 0.7194], ["Y", 0.1758, 0.2169, 0.6583], ["Ga", 0.1132, 0.9883, 0.7698], ["Y", 0.58, 0.0649, 0.7231], ["O", 0.6749, 0.3207, 0.9642], ["O", 0.3137, 0.232, 0.6987], ["Ga", 0.6296, 0.2301, 0.8849], ["O", 0.7256, 0.4713, 0.8076], ["O", 0.5264, 0.3116, 0.7568], ["Ga", 0.9564, 0.8882, 0.8963], ["O", 0.1384, 0.4936, 0.9081], ["O", 0.7759, 0.1313, 0.6967], ["Y", 0.8346, 0.5016, 0.9274], ["O", 0.7028, 0.6359, 0.8497], ["O", 0.5583, 0.2846, 0.8518], ["O", 0.0009, 0.0122, 0.9629], ["O", 0.994, 0.5089, 0.6369], ["Y", 0.5242, 0.9182, 0.8429], ["O", 0.2804, 0.3927, 0.7943], ["O", 0.8075, 0.6378, 0.9644], ["Y", 0.5021, 0.2337, 0.8033], ["Ga", 0.3685, 0.5871, 0.7819], ["Y", 0.9402, 0.314, 0.8769], ["Ga", 0.6665, 0.441, 0.7284], ["Y", 0.8568, 0.3408, 0.6703], ["O", 0.0014, 0.0182, 0.6366], ["Ga", 0.157, 0.0616, 0.7125], ["O", 0.3208, 0.6509, 0.9634], ["O", 0.7135, 0.1344, 0.8607], ["O", 0.7971, 0.2745, 0.9149], ["Y", 0.7767, 0.101, 0.7945], ["O", 0.6097, 0.3781, 0.9119], ["O", 0.9023, 0.2971, 0.7697], ["Ga", 0.2144, 0.6567, 0.832], ["O", 0.4969, 0.0199, 0.6381], ["O", 0.1404, 0.3294, 0.9637], ["O", 0.3633, 0.7186, 0.8054], ["O", 0.0117, 0.1724, 0.9057], ["Ga", 0.8748, 0.9988, 0.8486], ["O", 0.9721, 0.1861, 0.832], ["O", 0.9649, 0.8602, 0.7928], ["Ga", 0.6794, 0.682, 0.943], ["O", 0.1668, 0.8291, 0.638], ["O", 0.7538, 0.8081, 0.6952], ["Y", 0.6755, 0.6252, 0.666]]}, "definitions": "The barrier for holes is the channel's valence edge less the insulator's, and that for electrons is the insulator's conduction edge less the channel's. By our own rule, the glass's valence edge passes over one filled level for every 20 anions, which in oxides usually puts it 0.2 to 0.7 eV under the highest, and with nitrogen can put it further. Its conduction edge passes over up to as many empty levels that are spread over fewer than ten atoms.", "run_times": ["r²SCAN and HSE06 on the channel's crystal (8 atoms): 8 s on 16 vCPUs (Intel Xeon).", "melt, quench and vibrations of the glass with PET-MAD, 6 runs (110 atoms): 2,255 to 2,352 s each on 4 vCPUs (AMD EPYC).", "r²SCAN relaxation of the glass in the DFT code, 6 runs (110 atoms): 158 to 882 s each on 16 vCPUs (AMD EPYC, Intel Xeon).", "levels of the glass in the DFT code, once with HSE06 and twice with dielectric-dependent PBE0, 6 runs (110 atoms): 280 to 1,529 s each on 16 vCPUs (AMD EPYC, Intel Xeon).", "melt and quench of the insulator on the channel with PET-MAD, 10 runs (280 atoms): 622 to 1,478 s each on 16 vCPUs (AMD EPYC, Intel Xeon).", "r²SCAN relaxation of the stack in the DFT code, 10 runs (376 atoms): 293 to 908 s each on 16 vCPUs (AMD EPYC, Intel Xeon)."]}